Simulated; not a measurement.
{"film": "PtSi", "face": "PtSi(011)", "precursor": "PtCl2(CO)2", "co_reactants": ["SiH3Cl"], "about": "A calculated cycle of thermal atomic layer deposition (ALD), in growth on one face of the film itself, so it says nothing of nucleation on another material. Its values are calculated, and use a measurement only where they say so. The precursor and the process may never have been tried, and volatility wasn't calculated. * marks an adsorbed species, (g) a gas and (s) a solid. Formulas show which atoms are joined, and no multiple bonds.", "caveat": "In rev-vdW-DF2's tests of this slab with Cl, CO and an adatom, a finer k-mesh than the energies' moved an energy of adsorption by up to 0.02 eV (1.4%), and more held layers by 0.11 eV (9.7%), where the percentages are of those energies' mean size.", "series": ["Thermal ALD on PtSi(011) with SiH3Cl, in which the metal's precursor changes", "Thermal ALD on PtSi(011) from PtCl2(CO)2, in which the co-reactant changes", "Thermal ALD from PtCl2(CO)2 and SiH3Cl, in which the film or its face changes"], "conditions": "PtCl2(CO)2 at 10 Pa for 2 s, then SiH3Cl at 100 Pa for 10 s, each followed by 5 s in vacuum.", "method": {"slab": "The slab was cut from the crystal at rev-vdW-DF2's lattice (a = 5.657, b = 3.626, c = 5.967 Å), and is 8.2 Å thick, with its lowest 50% of atoms held and Si outermost. In rev-vdW-DF2 it had the lowest surface energy of 37 endings of 9 low-index faces that aren't polar, each in its smallest cell, at chemical potentials midway between those of the film's equilibria with its two neighbouring solids.", "dft": "Plane-wave PAW DFT in our DFT code. Each adsorbed fragment and each step was calculated alone on a slab about 11 to 14 Å wide. Learned potentials proposed poses and paths, and rev-vdW-DF2 gave the structures and the adsorbates' harmonic vibrations. r²SCAN+rVV10, optB88-vdW and RPBE are single points on those. optB88-vdW is close kin to rev-vdW-DF2, so their agreement shows little. RPBE has no dispersion, and can leave a molecule unbound on those structures, which acts as a false barrier to its landing, so its kinetics means little for bulky precursors.", "network": "The steps were listed by rule: the loss of each ligand, the scissions of small fragments, chosen transfers of H and of ligands, and the ways to volatile products. A step outside that list may be faster. A metal complex or silane that any of our cycles doses is taken only in the pose in which it lands, even where a step makes it on the face. Some have a form that is lower by 0.2 to about 2 eV, so such a step can be far too slow. No step here joins C* to C2*, which can matter. ", "rates": "Harmonic transition-state theory, on the adsorbates' own modes less a saddle's lowest, with those under 50 cm⁻¹ raised to that, and ideal gases with their full entropy. There's no tunnelling, and equivalent paths count once. Diffusion and a molecule's landing in its adsorbed state are assumed to have no barrier. An atom joins or leaves a solid, with no barrier, as a bare adatom. On a flat face a lone one usually lies well above the solid, so the last ligand may leave more easily at a real step or island. A metal atom can also do so with one of the face's O, as at a kink, and in a further run with one halogen. Either can give etching, which may or may not be real. Where DFT's layers of a compound film's own elements, or of Al or Zn, gather into islands, atoms also pass straight between those and the solids, which can speed etching as well as growth, though a step's values are a lone adatom's. Other atoms first have to leave theirs.", "simulation": "Our own mean-field rate equations, with 15 sites a nm² and nothing fitted to measurements, ran from the clean face for up to 100 cycles. Residues can go on building up for thousands, so even a growth that isn't marked as still changing may later fall, or stop. By-products never return, one with a metal, Si or B but no C or H leaves no faster than its vapour pressure in that functional allows (where it isn't also a reactant, and the calculated solids and 100 Pa of O2 can make it up; RPBE's is often many powers of ten above the others', and can give false etching), and the face keeps its structure. In a cycle, residues stay on top and block the face, and a solid that their chemical potentials favour is only noted. The precursor was also run by itself, on the steps that all its cycles on this face share, and once more with its metal's carbides, nitrides, oxides and phosphides free to grow and one atomic layer of the film within reach. Any carbon of its own can also become graphite, with no barrier, in a third such run, and in no other. In those three its own O, and its N except on a nitride, are crowded as its other fragments are. No other solid has a surface of its own, so the model can miss the growth of an oxide that ends a real window. The cycles ended sooner only where they repeated exactly, or were very slow to integrate. Any others are marked as still changing if their deposit varied by over 5% plus 0.005 atoms a nm² in the last 30, unless they swing. A swing's mean can depend on the time steps. The metal and each calculated compound of the film's two elements can grow, with no barrier to nucleation or to mixing, though a bare metal atom reaches a compound only through its pure solid, and one atomic layer of the earlier film can react in each cycle, or in the whole of a reactant's run by itself. Many windows rest on that depth. Pt2Si3 is left out, as it's unstable to PtSi and Si at 300 °C in all four functionals. Si or B that nothing takes up stays adsorbed, so its dose limits itself by assumption. Bare foreign adatoms that are under 1e-20 a site name no solid, unless the face also holds islands of them, or bare carbon chains. A gas whose solids weren't calculated is assumed to have another halide's vapour pressure: PtCl2 takes PtI2's. In rev-vdW-DF2 at 300 °C, 37 pairs of one metal's like chlorides, bromides and iodides, of which at least one was under 100 Pa, differed by a mean 0.8 powers of ten (6% of the free energy of vaporisation), and Mo's and Rh's fluorides by up to 4.", "crowding": "A fragment's binding weakens as in DFT's layers of it, or of one with the same two or more atoms other than H, and steeply beyond the densest, which a small cell can make too sharp for a large ligand. Any other, and NH3, is raised by the layer's spreading pressure times its van der Waals footprint, and if it's volatile by at most its binding. Any attraction in DFT's layers is left out, unless single atoms gather into islands. A gas with a calculated vapour pressure counts as volatile above 1e-4 Pa, a sharp switch that can itself start or stop the growth. Only this cycle's own layers lend their curves, so another cycle on this face may crowd the same fragment differently. A molecule that may lie on top of the layer takes almost no room, so one that evaporates slowly can pile up past a layer. A metal complex's saddle is raised as its reactants are, and any other by the mean of its two sides. There are no hydrogen bonds between unlike species, so NH3 and H2O are hindered too much. In 5678 of our rev-vdW-DF2 calculations of a fragment or a saddle in a layer of another, made after this rule was chosen, the mean rise was 0.52 eV, and 0.80 eV by this rule, whose mean error was 0.50 eV (77% of the rises' mean size). 40% of those layers were of O, CO, Cl or F, and 75% on pure metals. A full layer can jam, since a step's products need their whole size in it, which can give a false lack of growth. Growth can be very sensitive to those sizes: making one residue 7% smaller cut one cycle's a hundredfold, and giving fragments that differ only in H their own sizes, in place of one, moved some onsets by over 200 K, in several functionals alike. The model also assumes that H crowds only H, that bare metal atoms crowd only each other, that a co-reactant's own O, N, halogen, Si, B, Al or Zn species crowd only each other (but for O beside a halide or oxide precursor), and that all the rest crowd each other. In DFT's layers those groups do crowd each other. The assumption stands in for a real layer's defects and for reactions on top of it, so the groups' amounts can add up to more than a real face holds. One further run has a single group."}, "checks_against_measurements": ["This model missed our pass mark against published processes (70% of each outcome right, and temperatures within 50 K, better than guessing their median and 75% in order). So did an earlier version, whose cases guided its changes. It ran at its own doses, on flat faces, and is fitted to no case, but wasn't built blind to any. Growth counted, self-limited or not, at any temperature that the paper tried, unless one foreign solid stayed favoured. The figures are rev-vdW-DF2's. Its new cases are too few for a pass. Of 6 processes that grew the metal, it grew it in 3, but all of those are just old cases with one more dose. In 6 that grew an oxide or a nitride, it grew no metal, but nothing else either. For 7 precursors, its temperatures of decomposition were a mean 219 K from the published ones (42% of the absolute temperature; +162 K with its sign), or 120 K (23%; +40 K) if their carbon can become graphite, against 85 K for guessing their median. Many of the published ones are only upper bounds, and one is disputed. On the old cases, which are no test of the changes, it grew the metal in 19 of the 24 that did (RPBE in 4, and rev-vdW-DF2 in 2 if every adsorbate crowds every other), and wrongly in 3 of the 11 that didn't. It was off by 78 K (16%; +58 K) in 18 lowest reported temperatures of growth, against 47 K for guessing, and by 267 K (50%; +255 K) in 8 of decomposition, or 126 K (24%; +37 K) with graphite, against 86 K. Temperatures outside 50 to 650 °C count as those ends, and without graphite 9 of the 15 precursors didn't decompose below 650 °C. Most of the processes that grew the metal burn the ligands of Ru, Rh or Ir, and none confirms the model's growth from a chloride, or of a silicide or an aluminide.", "Against the tabulated enthalpies of 26 whole reactions of 12 precursors (halides, carbonyls and RuO₄), for each molecule of precursor, the mean absolute error was 1.57 eV (47% of the mean size) in rev-vdW-DF2, 1.59 (47%) in r²SCAN+rVV10, 1.94 (57%) in optB88-vdW and 1.76 (52%) in RPBE. Every one was too far uphill in every method, so the methods' spread doesn't show this error. VASP repeated three of them in all but RPBE, and was a further 0.05 to 0.36 eV uphill (2% to 13% of the error). In rev-vdW-DF2, 93 differences between them of over 0.3 eV (5.1 on average) were 15% off, and 95% had the right sign. So rev-vdW-DF2 missed our pass mark (0.5 eV and 15%). For 3 that burn two precursors' ligands, the mean absolute error was 5.53 eV (8.9% of the mean size) in rev-vdW-DF2, 4.46 (7.1%) in r²SCAN+rVV10, 5.67 (9.1%) in optB88-vdW and 4.88 (7.8%) in RPBE. So rev-vdW-DF2 missed our pass mark (the same).", "Against 15 barriers of small molecules on Ru, Rh, Ir and NiAl, derived from measurements (three are those of functionals that match molecular beams, one of them RPBE), the mean absolute error was 0.41 eV (46% of the mean size) in rev-vdW-DF2, 0.50 (55%) in r²SCAN+rVV10, 0.35 (39%) in optB88-vdW and 0.16 (18%) in RPBE. On average rev-vdW-DF2 put the 7 from the gas 0.56 eV (77%) too low, the 5 splittings on the surface 0.29 eV (31%) too low and the 3 recombinations 0.28 eV (22%) too high. In rev-vdW-DF2, 29 differences between them of over 0.2 eV (0.87 on average) were 58% off, and 86% had the right sign. So rev-vdW-DF2 missed our pass mark (0.2 eV and 25%, with differences under 50% off and 85% right in sign). RPBE met it. Trends between faces are barely tested. No measured case had a halogen, a precursor or a large ligand, or was on Mo or a silicide.", "Against 9 binding energies of H, O and small molecules on Ru, Rh and Ir, derived from measurements, the mean absolute error was 0.33 eV (29% of the mean size) in rev-vdW-DF2, 0.49 (43%) in r²SCAN+rVV10, 0.33 (29%) in optB88-vdW and 0.29 (25%) in RPBE. In rev-vdW-DF2, all of them were too strong. RPBE's error is mostly that of NH₃ and two alkanes, which it binds too weakly or not at all. In rev-vdW-DF2, 7 differences between them of over 0.2 eV (0.61 on average) were 25% off, and 100% had the right sign. So rev-vdW-DF2 missed our pass mark (0.2 eV and 25%, with differences under 50% off and 85% right in sign). Trends between faces are barely tested. No measured case had a halogen, a precursor or a large ligand, or was on Mo or a compound."], "this_network": {"fragments": 59, "steps": {"with a saddle": 86, "with no saddle on their lowest proposed path": 4, "with an estimated top": 3, "dropped, since a fragment of theirs falls apart by itself": 2}, "layers": 16}, "how_steps_are_given": "Each functional's list is the reaction energy and the barrier (electronic, in eV), and log10 of the rate constant per second at 200, 300 and 400 °C. All are for the bare face, and count from reactants that lie apart, so crowding changes them. A rate is the constant times each reactant's coverage, and a landing's is for one site at its dose's pressure. The bonds and the prefactor are rev-vdW-DF2's, and the prefactor goes with the electronic barrier at 300 °C. The lists of fastest steps rank only scissions, chosen transfers and desorption, and not additions or most other reverse steps, which may be faster.", "cycle": {"simulation": "rev-vdW-DF2's at 350 °C", "outcome": "self-limited growth; a dose converts or removes nearly all of the main solid within reach, so the amounts may depend on that assumed depth", "its last cycle's balance for each Pt atom, to two figures, without traces but with side reactions, which an endless supply of gas can make huge": "PtCl2(CO)2(g) + 3.4 SiH3Cl(g) → PtSi(s) + 0.19 SiCl4(g) + 0.17 SiHCl3(g) + 2 SiCl2(g) + 2 CO(g) + 5 H2(g) + 0.049 HCl(g)", "route": "One closed route along that cycle's net flows, for one unit of PtSi. Others run beside it, so its net reaction needn't be the balance.", "net": {"reaction": "PtCl2(CO)2(g) + 4 SiH3Cl(g) → PtSi(s) + 3 SiCl2(g) + 2 CO(g) + 6 H2(g)", "electronic energy, and free energy at 200, 300 and 400 °C with each gas at 1 bar, in eV": {"rev-vdW-DF2": [2.06, -1.99, -2.74, -3.5], "r²SCAN+rVV10": [3.05, -1.0, -1.76, -2.51], "optB88-vdW": [2.2, -1.85, -2.6, -3.36], "RPBE": [2.43, -1.62, -2.37, -3.13]}, "agreement": "The functionals agree on the sign at 300 °C, where they differ by up to 0.98 eV, or 41% of its mean size.", "by_other_methods": {"about": "Enthalpy at 298 K, partly from measurement. The gases and the solid's free atoms are in each method, in Gaussians, with rev-vdW-DF2's vibrations. The atoms condense by their elements' measured enthalpies of sublimation (CRC Handbook, 2000), and a compound forms from its elements in rev-vdW-DF2. It has no spin–orbit coupling, whose lowering of a heavy atom would put deposition further downhill. No rate or simulation uses it. Against the tabulated enthalpies of 12 reductions of gaseous halides and oxides by H₂, the mean absolute error was 0.46 eV (20% of the mean size) in ωB97M-V, 0.55 (23%) in ωB97M(2) and 0.35 (15%) in CCSD(T). So ωB97M-V missed our pass mark (0.5 eV and 15%). On the 26 reactions by which the slabs' methods were checked, the mean absolute error was 0.72 eV (21% of the mean size) in ωB97M-V, 0.85 (25%) in ωB97M(2) and 0.32 (9.4%) in CCSD(T). On the 3 that burn ligands, the mean absolute error was 1.68 eV (2.7% of the mean size) in ωB97M-V, 1.68 (2.7%) in ωB97M(2) and 0.32 (2.1%) in CCSD(T) (on the 1 that gave a value). No scored case had Rh or Ir.", "enthalpy_at_25_°C_eV": {"CCSD(T)": 1.52, "ωB97M-V": 1.05, "ωB97M(2)": 1.78}}}, "doses": [{"dose": "PtCl2(CO)2", "sum": "PtCl2(CO)2(g) + Si* → Pt* + SiCl2(g) + 2 CO(g)", "steps": [{"step": "PtCl2(CO)2(g) → PtCl2(CO)2*", "rev-vdW-DF2": [-1.77, 0.0, 3.7, 3.6, 3.6], "r²SCAN+rVV10": [-2.07, 0.0, 3.7, 3.6, 3.6], "optB88-vdW": [-1.81, 0.0, 3.7, 3.6, 3.6], "RPBE": [-0.18, 0.0, 1.0, 0.9, 0.8]}, {"step": "PtCl2(CO)2* → Pt(CO)2* + 2 Cl*, with no saddle by assumption", "note": "Many starts of PtCl2(CO)2* fell apart as they relaxed on the learned potential PET-MAD, so the simulation lets it split and rejoin with no saddle, beside any path that has one. DFT didn't test that.", "reaction_energy_eV": {"rev-vdW-DF2": -2.69, "r²SCAN+rVV10": -3.08, "optB88-vdW": -2.63, "RPBE": -3.33}}, {"step": "Pt(CO)2* → Pt(CO)* + CO*", "rev-vdW-DF2": [0.31, 0.62, 5.8, 6.9, 7.7], "r²SCAN+rVV10": [0.28, 0.75, 4.4, 5.8, 6.7], "optB88-vdW": [0.3, 0.6, 6.0, 7.1, 7.9], "RPBE": [0.2, 0.75, 4.4, 5.8, 6.7], "bonds_at_the_saddle": "Pt–C 2.75 Å", "log10_prefactor": 12.4}, {"step": "Pt(CO)* → Pt* + CO*", "rev-vdW-DF2": [1.42, 1.52, -3.3, -0.5, 1.4], "r²SCAN+rVV10": [1.51, 1.63, -4.5, -1.5, 0.6], "optB88-vdW": [1.4, 1.51, -3.3, -0.5, 1.4], "RPBE": [1.72, 1.84, -6.7, -3.4, -1.0], "bonds_at_the_saddle": "Pt–C 2.82 Å", "log10_prefactor": 12.8}, {"step": "CO* → CO(g)", "times": "2", "rev-vdW-DF2": [0.64, 0.64, 9.2, 10.2, 10.9], "r²SCAN+rVV10": [0.78, 0.78, 7.7, 9.0, 9.9], "optB88-vdW": [0.61, 0.61, 9.5, 10.5, 11.1], "RPBE": [0.34, 0.34, 12.4, 12.8, 13.1], "log10_prefactor": 15.9}, {"step": "Cl* + Si* → SiCl*", "rev-vdW-DF2": [0.25, 0.6, 6.0, 7.1, 7.9], "r²SCAN+rVV10": [0.47, 0.91, 2.8, 4.4, 5.6], "optB88-vdW": [0.22, 0.58, 6.2, 7.3, 8.1], "RPBE": [0.34, 0.79, 4.0, 5.5, 6.5], "bonds_at_the_saddle": "Si–Cl 2.35 Å", "log10_prefactor": 12.4}, {"step": "SiCl* + Cl* → SiCl2*", "rev-vdW-DF2": [0.47, 0.84, 3.8, 5.4, 6.5], "r²SCAN+rVV10": [0.6, 0.95, 2.7, 4.4, 5.6], "optB88-vdW": [0.43, 0.85, 3.8, 5.3, 6.4], "RPBE": [0.52, 0.99, 2.2, 4.0, 5.3], "bonds_at_the_saddle": "Si–Cl 3.04 Å", "log10_prefactor": 12.8}, {"step": "SiCl2* → SiCl2(g)", "rev-vdW-DF2": [2.11, 2.11, -4.5, -0.8, 1.8], "r²SCAN+rVV10": [2.44, 2.44, -7.9, -3.6, -0.6], "optB88-vdW": [2.11, 2.11, -4.5, -0.8, 1.8], "RPBE": [1.39, 1.39, 3.2, 5.6, 7.2], "log10_prefactor": 17.8}]}, {"dose": "SiH3Cl", "sum": "Pt* + 4 SiH3Cl(g) → PtSi(s) + 2 SiCl2(g) + 6 H2(g) + Si*", "steps": [{"step": "SiH3Cl(g) → SiH3Cl*", "times": "4", "rev-vdW-DF2": [-0.32, 0.0, 5.0, 5.0, 4.9], "r²SCAN+rVV10": [-0.35, 0.0, 5.0, 5.0, 4.9], "optB88-vdW": [-0.4, 0.0, 5.0, 5.0, 4.9], "RPBE": [0.19, 0.19, 0.5, 1.1, 1.6]}, {"step": "SiH3Cl* → SiH2Cl* + H*", "times": "4", "rev-vdW-DF2": [-1.31, 0.33, 8.6, 9.1, 9.5], "r²SCAN+rVV10": [-1.59, 0.29, 9.1, 9.5, 9.8], "optB88-vdW": [-1.24, 0.4, 7.9, 8.5, 8.9], "RPBE": [-1.35, 0.37, 8.2, 8.8, 9.2], "bonds_at_the_saddle": "Si–H 1.63 Å", "log10_prefactor": 12.0}, {"step": "SiH2Cl* → SiHCl* + H*", "times": "4", "rev-vdW-DF2": [-0.33, 0.5, 7.1, 8.0, 8.6], "r²SCAN+rVV10": [-0.35, 0.54, 6.7, 7.6, 8.3], "optB88-vdW": [-0.27, 0.58, 6.3, 7.3, 8.0], "RPBE": [-0.17, 0.69, 5.1, 6.3, 7.2], "bonds_at_the_saddle": "Si–H 2.02 Å", "log10_prefactor": 12.4}, {"step": "SiHCl* → SiCl* + H*", "times": "2", "rev-vdW-DF2": [-0.47, 0.46, 8.9, 9.7, 10.3], "r²SCAN+rVV10": [-0.59, 0.41, 9.5, 10.2, 10.7], "optB88-vdW": [-0.42, 0.52, 8.3, 9.2, 9.8], "RPBE": [-0.47, 0.47, 8.9, 9.7, 10.2], "bonds_at_the_saddle": "Si–H 1.96 Å", "log10_prefactor": 13.8}, {"step": "SiCl* → Cl* + Si*", "times": "2", "rev-vdW-DF2": [-0.25, 0.35, 8.9, 9.5, 10.0], "r²SCAN+rVV10": [-0.47, 0.43, 8.0, 8.8, 9.3], "optB88-vdW": [-0.22, 0.36, 8.8, 9.4, 9.9], "RPBE": [-0.34, 0.45, 7.8, 8.6, 9.2], "bonds_at_the_saddle": "Si–Cl 2.35 Å", "log10_prefactor": 12.6}, {"step": "SiHCl* + Cl* → SiHCl2*", "times": "2", "note": "Its lowest proposed path had no saddle. Any further barrier is the height of a pose on that path over the lowest one.", "rev-vdW-DF2": [0.33, 0.61, 6.6, 7.8, 8.7], "r²SCAN+rVV10": [0.33, 0.69, 5.7, 7.0, 8.0], "optB88-vdW": [0.28, 0.62, 6.5, 7.7, 8.6], "RPBE": [0.2, 0.76, 4.9, 6.4, 7.5], "log10_prefactor": 13.1}, {"step": "SiHCl2* → SiCl2* + H*", "times": "2", "rev-vdW-DF2": [-0.33, 0.51, 7.8, 8.7, 9.3], "r²SCAN+rVV10": [-0.32, 0.63, 6.5, 7.6, 8.4], "optB88-vdW": [-0.27, 0.58, 7.0, 8.0, 8.7], "RPBE": [0.78, 4.9, 6.3, 7.3], "bonds_at_the_saddle": "Si–H 2.00 Å", "log10_prefactor": 13.2}, {"step": "SiCl2* → SiCl2(g)", "times": "2", "values": "as above"}, {"step": "2 H* → H2*", "times": "6", "rev-vdW-DF2": [1.23, 1.66, -3.5, -0.6, 1.4], "r²SCAN+rVV10": [1.59, 1.9, -6.1, -2.7, -0.3], "optB88-vdW": [1.2, 1.7, -4.0, -1.0, 1.1], "RPBE": [1.2, 1.7, -3.9, -0.9, 1.2], "bonds_at_the_saddle": "H–H 0.98 Å", "log10_prefactor": 14.0}, {"step": "H2* → H2(g)", "times": "6", "rev-vdW-DF2": [0.05, 0.05, 11.8, 11.7, 11.6], "r²SCAN+rVV10": [0.05, 0.05, 11.8, 11.8, 11.7], "optB88-vdW": [0.07, 0.07, 11.6, 11.5, 11.5], "RPBE": [-0.01, 0.0, 12.4, 12.3, 12.1], "log10_prefactor": 12.2}, {"step": "Pt* → Pt(s)", "reaction_energy_eV": {"rev-vdW-DF2": -0.51, "r²SCAN+rVV10": -0.51, "optB88-vdW": -0.49, "RPBE": -0.42}}, {"step": "Pt(s) + Si* → PtSi(s)", "reaction_energy_eV": {"rev-vdW-DF2": -1.54, "r²SCAN+rVV10": -1.6, "optB88-vdW": -1.52, "RPBE": -1.53}}]}]}, "competing_reactions": {"fastest_steps_of_each_reactant_and_ligand": {"PtCl2(CO)2*": [{"step": "PtCl2(CO)2* → PtCl(CO)2* + Cl*", "note": "Its lowest proposed path had no saddle. Any further barrier is the height of a pose on that path over the lowest one.", "rev-vdW-DF2": [-1.25, 0.0, 13.0, 13.1, 13.1], "r²SCAN+rVV10": [-1.48, 0.0, 13.0, 13.1, 13.1], "optB88-vdW": [-1.25, 0.0, 13.0, 13.1, 13.1], "RPBE": [-1.7, 0.0, 13.0, 13.1, 13.1], "log10_prefactor": 13.1}, {"step": "PtCl2(CO)2* → Pt(CO)2* + 2 Cl*, with no saddle by assumption", "values": "as above"}, {"step": "PtCl2(CO)2* → PtCl2(CO)* + CO*", "note": "Its top isn't a converged saddle, but is held where a learned potential's was.", "rev-vdW-DF2": [-0.44, 11.3, 11.6, 11.8], "r²SCAN+rVV10": [-0.62, 0.07, 12.2, 12.3, 12.4], "optB88-vdW": [-0.46, 0.09, 11.9, 12.1, 12.2], "RPBE": [-1.12, 0.0, 13.0, 13.1, 13.1], "log10_prefactor": 12.9}, {"step": "PtCl2(CO)2* → PtCl2(CO)2(g)", "rev-vdW-DF2": [1.77, 1.77, -1.2, 1.9, 4.1], "r²SCAN+rVV10": [2.07, 2.07, -4.4, -0.7, 1.8], "optB88-vdW": [1.81, 1.81, -1.7, 1.5, 3.8], "RPBE": [0.18, 0.18, 13.0, 13.1, 13.1], "log10_prefactor": 17.4}], "SiH3Cl*": [{"step": "SiH3Cl* → SiH3Cl(g)", "rev-vdW-DF2": [0.32, 0.32, 12.1, 12.5, 12.7], "r²SCAN+rVV10": [0.35, 0.35, 11.8, 12.2, 12.5], "optB88-vdW": [0.4, 0.4, 11.2, 11.8, 12.1], "RPBE": [-0.19, 0.0, 13.0, 13.1, 13.1], "log10_prefactor": 15.3}, {"step": "SiH3Cl* → SiH2Cl* + H*", "values": "as above"}, {"step": "SiH3Cl* → SiH3* + Cl*", "rev-vdW-DF2": [-1.37, 0.43, 7.3, 8.1, 8.6], "r²SCAN+rVV10": [-1.64, 0.42, 7.5, 8.2, 8.7], "optB88-vdW": [-1.31, 0.51, 6.5, 7.4, 8.0], "RPBE": [-1.38, 0.7, 4.5, 5.7, 6.6], "bonds_at_the_saddle": "Si–Cl 2.40 Å", "log10_prefactor": 11.9}], "CO*": [{"step": "CO* → CO(g)", "values": "as above"}, {"step": "CO* → C* + O*", "rev-vdW-DF2": [0.87, 2.24, -11.6, -7.5, -4.7], "r²SCAN+rVV10": [0.71, 2.41, -13.4, -9.0, -6.0], "optB88-vdW": [0.82, 2.19, -11.1, -7.1, -4.3], "RPBE": [1.08, 2.52, -14.6, -10.0, -6.7], "bonds_at_the_saddle": "C–O 2.20 Å", "log10_prefactor": 12.2}]}, "the_precursor_alone": {"about": "One dose and purge of the precursor on the clean face at 400 °C, in rev-vdW-DF2's simulation.", "gases_given_off_less_taken_up_per_nm2": {"CO(g)": 18, "PtCl2(CO)2(g)": -8.9, "SiCl4(g)": 3.1, "SiCl2(g)": 0.16, "Cl2(g)": 0.02}, "left_on_each_nm2": {"Pt*": 7.8, "Cl*": 5.1}, "one_of_its_routes": "PtCl2(CO)2(g) → Pt* + 2 CO(g) + 2 Cl*", "steps": [{"step": "PtCl2(CO)2(g) → PtCl2(CO)2*", "values": "as above"}, {"step": "PtCl2(CO)2* → Pt(CO)2* + 2 Cl*, with no saddle by assumption", "values": "as above"}, {"step": "Pt(CO)2* → Pt(CO)* + CO*", "values": "as above"}, {"step": "Pt(CO)* → Pt* + CO*", "values": "as above"}, {"step": "CO* → CO(g)", "times": "2", "values": "as above"}]}, "by_thermodynamics": {"about": "Each reactant's most favourable overall reaction by itself or with the film, whatever its rate, among the calculated solids and this network's gases, by rev-vdW-DF2's free energy at 300 °C.", "PtCl2(CO)2": {"reaction": "4 PtSi(s) + PtCl2(CO)2(g) → 5/2 Pt2Si(s) + SiO2(s) + 2 C(s) + 1/2 SiCl4(g)", "electronic energy, and free energy at 200, 300 and 400 °C with each gas at 1 bar, in eV": {"rev-vdW-DF2": [-7.6, -6.58, -6.39, -6.19], "r²SCAN+rVV10": [-8.56, -7.54, -7.35, -7.15], "optB88-vdW": [-7.96, -6.94, -6.74, -6.54], "RPBE": [-6.26, -5.24, -5.05, -4.85]}, "agreement": "The functionals agree on the sign at 300 °C, where they differ by up to 2.30 eV, or 36% of its mean size."}, "SiH3Cl": {"reaction": "SiH3Cl(g) → 3/4 Si(s) + 1/4 SiCl4(g) + 3/2 H2(g)", "electronic energy, and free energy at 200, 300 and 400 °C with each gas at 1 bar, in eV": {"rev-vdW-DF2": [-0.21, -0.53, -0.59, -0.65], "r²SCAN+rVV10": [-0.18, -0.5, -0.56, -0.62], "optB88-vdW": [-0.17, -0.5, -0.56, -0.62], "RPBE": [-0.01, -0.33, -0.39, -0.45]}, "agreement": "The functionals agree on the sign at 300 °C, where they differ by up to 0.20 eV, or 38% of its mean size."}}, "decomposition_in_the_gas": {"method": "Single points in Gaussian bases in our DFT code, on PBE0-D3(BJ) structures, for the single steps that a search with the learned potential OrbMol-v2 found likeliest. Saddles have transition-state theory's rates, and bonds that break without one a ceiling, from rejoining at every collision. The rates are for 10 Pa of the vapour in 100 Pa of N2, and are forward ones alone, so less is lost where the products rejoin. Surfaces, chains and routes of several steps aren't counted, and can be far faster. Against 5 measured rates of silanes' and aluminium alkyls' eliminations at high pressure, the rates were off by a mean factor of 18.1 in ωB97M-V, 19.8 in PBE0-D3(BJ) and 86.0 in r²SCAN-D4. As free-energy barriers, in ωB97M-V, 8 differences between them of over 0.2 eV (0.68 on average) were 29% off, and 100% had the right sign. So ωB97M-V missed our pass mark (tenfold, with differences under 50% off and 85% right in sign). No transition metal's rate was checked, nor the slowing at low pressure. These rates aren't in the simulation.", "PtCl2(CO)2": {"fastest_at_400_°C": "PtCl2(CO)2 → PtCl2(CO) + CO", "log10 of a ceiling on the calculated channels' forward rate per second at 200, 300 and 400 °C": {"ωB97M-V": [-1.7, 0.8, 2.4], "PBE0-D3(BJ)": [-3.1, -0.3, 1.5], "r²SCAN-D4": [-3.8, -0.8, 1.1], "ωB97M(2)": [-2.8, 0.0, 1.8], "CCSD(T)": [-2.1, 0.5, 2.2]}}, "SiH3Cl": {"fastest_at_400_°C": "SiH3Cl → SiHCl + H2", "log10 of the calculated channels' forward rate per second at 200, 300 and 400 °C": {"ωB97M-V": [-16.1, -11.2, -7.7], "PBE0-D3(BJ)": [-14.9, -10.2, -6.9], "r²SCAN-D4": [-14.4, -9.8, -6.6], "ωB97M(2)": [-17.2, -12.1, -8.5], "CCSD(T)": [-16.5, -11.5, -8.0]}}}}, "simulated_growth": {"about": "Simulated every 25 °C. Growth is the metal's atoms a nm² in the last cycle, and counts from 0.15. It's unlimited, as in chemical vapour deposition, if it's over 30 or if a dose of the precursor by itself still deposits over a quarter as much after 200 to 1,900 s of it, on the shared steps, which lack any traps or routes that this cycle's add. That deposit may then still be changing, by tenfold or more. What one reactant deposits otherwise is named at about that share, and etching is a net loss of the metal. Such rates assume an endless supply of gas. Self-limited growth needn't be saturated, since the cycle may clear the residues that stop a reactant by itself. A window is where growth is self-limited, the metal's share of the deposit is within 9 at.% of the film's, the precursor doesn't go on depositing with its residues, and no foreign solid is named. One is named only if it's favoured at the end of every dose (in unlimited growth, of the precursor's), among the elements and the incomplete set of compounds, nearly all binary, that were calculated. The face also has to hold over one atom a nm² of each of its foreign elements, even if only in whole ligands, so a solid may be favoured within a window too. Of several, the one that gains most for each of its atoms is named, though another may be more stable. All four functionals put every checked deposition from a halide, a carbonyl or RuO4 too far uphill, by about half of its enthalpy's mean size, so a lack of growth, or etching, may be false even where they agree.", "doubt": "Any metal from the precursor by itself grows at this compound face's rates, though it would soon cover the face, so such growth may be false. The precursor's carbon has no sink in the model's main runs, so any that stays shuts the face, and limits the growth by assumption. A lack of deposition by the precursor alone, or a window's upper end, is therefore no sign that it's stable. In the other limit, if its carbon can also become graphite with no barrier, which may be too easy, the precursor alone first goes on depositing at 450 °C in rev-vdW-DF2. Only bare C atoms and chains become graphite, so any other fragments can jam the face, and delay that by over 100 K. In rev-vdW-DF2 at 325 to 400 °C a dose converts or removes nearly all of the main solid in the one layer within reach, so with a deeper reach it might go on. Near or below the simulated amounts of Pt* and Si*, DFT's layers rebuild the face or react, so their saturation is unsure, and a real face may go on reacting. Whether rev-vdW-DF2 has a window rests on which adsorbates are assumed to crowd each other.", "rev-vdW-DF2": {"outcomes": {"50 to 175 °C": "no growth of PtSi", "200 °C": "no growth of PtSi, with solid SiO2 favoured", "225 to 275 °C": "self-limited growth, with solid SiO2 favoured", "300 °C": "self-limited growth", "325 to 550 °C": "self-limited growth; a dose converts or removes nearly all of the main solid within reach, so the amounts may depend on that assumed depth", "575 to 650 °C": "unlimited growth; a dose converts or removes nearly all of the main solid within reach, so the amounts may depend on that assumed depth"}, "°C": [100, 150, 200, 250, 300, 350, 400], "Pt in a cycle": [0, 0, 0.062, 1.8, 9.6, 19, 18], "Si in a cycle": [0, 0, 0.062, 1.8, 9.6, 19, 18], "Pt from the precursor alone, with no sink for its carbon": [0, 0, 0, 0, 0, 0, 0.042], "Pt from the precursor alone, if its residues can form solids, and its carbon graphite, with no barrier": [0, 0, 0, 0, 0, 0, 0.042], "C left in broken ligands by its first dose": [0, 0, 0, 0, 0, 0, 0], "at_200_°C_where_the_cycles_give_no_growth": {"left_on_each_nm2": {"Si*": 11, "Pt(CO)*": 6.0, "H*": 5.0, "SiCl*": 0.25}}}, "r²SCAN+rVV10": {"outcomes": {"50 to 75 °C": "no growth of PtSi, with solid SiO2 favoured", "100 to 200 °C": "no growth of PtSi", "225 °C": "no growth of PtSi, with solid SiO2 favoured", "250 to 275 °C": "self-limited growth, with solid SiO2 favoured", "300 °C": "self-limited growth, with solid SiO2 favoured; a dose converts or removes nearly all of the main solid within reach, so the amounts may depend on that assumed depth", "325 to 625 °C": "self-limited growth; a dose converts or removes nearly all of the main solid within reach, so the amounts may depend on that assumed depth", "650 °C": "unlimited growth; a dose converts or removes nearly all of the main solid within reach, so the amounts may depend on that assumed depth"}, "°C": [100, 150, 200, 250, 300, 350, 400], "Pt in a cycle": [0, 0, 0, 0.17, 3.0, 10, 18], "Si in a cycle": [0, 0.0058, 0, 0.17, 2.8, 10, 18], "Pt from the precursor alone, with no sink for its carbon": [0, 0, 0, 0, 0, 0, 0], "Pt from the precursor alone, if its residues can form solids, and its carbon graphite, with no barrier": [0, 0, 0, 0, 0, 0, 0], "still_changing_in_the_last_cycle": "150 °C", "C left in broken ligands by its first dose": [0, 0, 0, 0, 0, 0, 0], "at_225_°C_where_the_cycles_give_no_growth": {"left_on_each_nm2": {"Si*": 8.2, "Pt(CO)*": 6.1, "H*": 5.1, "SiCl*": 2.5}}}, "optB88-vdW": {"outcomes": {"50 to 175 °C": "no growth of PtSi", "200 °C": "no growth of PtSi, with solid SiO2 favoured", "225 to 275 °C": "self-limited growth, with solid SiO2 favoured", "300 to 550 °C": "self-limited growth; a dose converts or removes nearly all of the main solid within reach, so the amounts may depend on that assumed depth", "575 to 650 °C": "unlimited growth; a dose converts or removes nearly all of the main solid within reach, so the amounts may depend on that assumed depth"}, "°C": [100, 150, 200, 250, 300, 350, 400], "Pt in a cycle": [0, 0, 0.068, 2.0, 9.9, 17, 18], "Si in a cycle": [0, 0.027, 0.068, 2.0, 9.9, 17, 18], "Pt from the precursor alone, with no sink for its carbon": [0, 0, 0, 0, 0, -0.011, 0.03], "Pt from the precursor alone, if its residues can form solids, and its carbon graphite, with no barrier": [0, 0, 0, 0, 0, -0.011, 0.03], "still_changing_in_the_last_cycle": "100 °C", "C left in broken ligands by its first dose": [0, 0, 0, 0, 0, 0, 0], "at_200_°C_where_the_cycles_give_no_growth": {"left_on_each_nm2": {"Si*": 9.7, "Pt(CO)*": 6.0, "H*": 5.1, "SiCl*": 0.35}}}, "RPBE": {"outcomes": {"50 to 325 °C": "no growth of PtSi", "350 to 525 °C": "self-limited growth, off the film's composition", "550 to 650 °C": "unlimited growth, off the film's composition"}, "°C": [100, 150, 200, 250, 300, 350, 400], "Pt in a cycle": [0, 0, 0, 0, 0.061, 0.18, 0.34], "Si in a cycle": [-0.0085, 0, 0, 0.014, 0.031, 0.089, 0.17], "Pt from the precursor alone, with no sink for its carbon": [0, 0, 0, 0, 0, 0, 0], "Pt from the precursor alone, if its residues can form solids, and its carbon graphite, with no barrier": [0, 0, 0, 0, 0, 0, 0], "still_changing_in_the_last_cycle": "125 and 250 °C", "where_the_film_loses_almost_only_Si,_which_can't_last": "75 to 100 °C", "earlier_cycles_that_did_grow_where_the_last_doesn't,_if_ten_or_more": {"325 °C": 25}, "C left in broken ligands by its first dose": [0, 0, 0, 0, 0, 0, 0], "at_325_°C_where_the_cycles_give_no_growth": {"left_on_each_nm2": {"Cl*": 4.1, "Pt(CO)*": 1.1, "H*": 0.53}, "most_limiting_step": "None was confirmed. Making PtCl(CO)* → PtCl* + CO* ten times faster both ways raises the growth a few cycles later from 0.11 to 0.17, the most of 13 tried that pile up no residue, but that gain fades. Over the last 20 of 200 more cycles the mean growth is 0.11 with that haste, and 0.11 without. No other step was followed so long."}}, "rev-vdW-DF2, if every adsorbate crowds every other": {"50 to 425 °C": "no growth of PtSi", "450 to 575 °C": "unlimited growth, off the film's composition", "600 to 650 °C": "unlimited growth; a dose converts or removes nearly all of the main solid within reach, so the amounts may depend on that assumed depth"}, "rev-vdW-DF2, if a metal atom can join or leave the film with one halogen, as at a kink": {"50 to 175 °C": "no growth of PtSi", "200 °C": "no growth of PtSi, with solid SiO2 favoured", "225 to 275 °C": "self-limited growth, with solid SiO2 favoured", "325 to 550 °C": "self-limited growth; a dose converts or removes nearly all of the main solid within reach, so the amounts may depend on that assumed depth", "575 to 650 °C": "unlimited growth; a dose converts or removes nearly all of the main solid within reach, so the amounts may depend on that assumed depth"}}, "one_simulated_cycle": {"about": "Cycle 100 of rev-vdW-DF2's simulation at 350 °C, on each nm². Only the largest amounts are given.", "doses": [{"dose": "PtCl2(CO)2", "gases_given_off_less_taken_up": {"CO(g)": 37, "PtCl2(CO)2(g)": -19, "SiCl2(g)": 12, "SiCl4(g)": 3.2, "HCl(g)": 0.25, "SiHCl3(g)": 0.05, "H2(g)": 0.029}, "left_after_its_purge": {"Pt*": 9.8, "Cl*": 5.1}, "change_in_solids": {"Pt2Si(s)": 8.1, "PtSi(s)": -7.5, "Pt3Si(s)": 0.046, "Pt(s)": 0.041}}, {"dose": "SiH3Cl", "gases_given_off_less_taken_up": {"H2(g)": 93, "SiH3Cl(g)": -63, "SiCl2(g)": 26, "SiHCl3(g)": 3.1, "HCl(g)": 0.67, "SiCl4(g)": 0.29}, "left_after_its_purge": {"Si*": 16, "Cl*": 5.0, "H*": 0.4}, "change_in_solids": {"PtSi(s)": 26, "Pt2Si(s)": -8.1, "Pt3Si(s)": -0.046, "Pt(s)": -0.041}}]}, "simulated_window_up_to_400_°C": {"rev-vdW-DF2": "300 to 400 °C", "r²SCAN+rVV10": "325 to 400 °C", "optB88-vdW": "300 to 400 °C", "RPBE": "none", "agreement": "The functionals disagree on whether there is one.", "rev-vdW-DF2, if every adsorbate crowds every other": "none", "rev-vdW-DF2, if a metal atom can join or leave the film with one halogen, as at a kink": "300 to 400 °C", "what the precursor's own deposition leaves of each window if its carbon can also become graphite with no barrier": {"rev-vdW-DF2": "300 to 400 °C", "r²SCAN+rVV10": "325 to 400 °C", "optB88-vdW": "300 to 400 °C"}, "self-limited growth, without the window's other conditions": {"rev-vdW-DF2": "225 to 400 °C", "r²SCAN+rVV10": "250 to 400 °C", "optB88-vdW": "225 to 400 °C", "RPBE": "350 to 400 °C"}}}